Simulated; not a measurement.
{"material": "amorphous Nb₀.₈Hf₀.₂O₂.₄ on InAs", "family": "amorphous insulators on silicon, germanium and other cubic channels", "design": {"channel": "InAs", "host": "Nb", "guest": "Hf", "share": 0.2, "nitrogen": 0}, "what": "one periodic stack of amorphous Nb₀.₈Hf₀.₂O₂.₄ and InAs(001), with two interfaces", "formula": "Hf9In48Nb36As40O120", "method": "A stack is periodic, with two abrupt interfaces on InAs(001), and has no native oxide, interlayer, hydrogen or fixed charge. Both of the channel's faces end in In. The insulator has just enough extra anions to take the electrons of the faces' cut bonds. The insulator was melted and quenched between the faces by the learned potential PET-MAD, with every mass set to 25 u, under restraints that keep the channel whole, its back bonds free of anions, the anions apart and the film unpolarised. Then r²SCAN relaxed it for up to about eight steps at one k-point, with the channel's inner planes held, and lined up the two sides by the potentials at their atoms. The insulator's edges are medians over 6 cells of the glass alone, which PET-MAD quenched and r²SCAN relaxed. They are from PBE0 with 1/ε∞ of exact exchange, in one snapshot of PET-MAD's zero-point and 300 K vibrations. The channel's edges are HSE06's at r²SCAN's lattice, with the valence edge raised as spin–orbit coupling raises r²SCAN's. The code is our DFT code, but for the channel's lattice and spin–orbit shift and the glass's ε∞, which are VASP's.", "check_against_measurements": {"summary": "This method failed its check, against internal photoemission from one group on 12 channels and photoemission from seven groups on silicon. Between channels, a change in the insulator's conduction edge over the channel's valence edge was 0.68 eV off (root mean square), where 0.5 was allowed and predicting no change gives 0.70. A change of insulator was 0.69 eV off for electrons, against 0.64, and 0.87 for holes, against 0.92. Without silica, both were about twice as far off as predicting no change. Against internal photoemission, the conduction edges of insulators other than silica lay 0.5 eV too low on silicon, on average, and 0.5 eV too high on germanium. Barriers for holes were 0.7 eV too high on average, and Al₂O₃'s and HfO₂'s on silicon 0.9 to 2.3 eV too high. Nine of the alloy channels weren't compared, SiGe among them. The channel's gap, which the barrier for electrons subtracts, is unchecked, as are the density, the permittivity and the bonds.", "properties": {}}, "caveats": ["The potential feels no long-range field, and it sets where the ions near the interface end up, and so the interface's dipole. Melting eight pairs again in r²SCAN moved their mean barriers by up to 0.7 eV, and the standard errors leave that out.", "A stack has a gap if r²SCAN gives it over 0.3 eV at its one k-point. The others are averaged in, and the mean is unsound if they are the majority.", "By our own rule, a cell is partly crystallised if its cations' strongest Bragg peak is over half a perfect crystal's. Glassy ones have 0.15 to 0.4 of it, and some lie between.", "The hybrid's gaps of these glasses can miss those of real films by about 2 eV either way. Silica's is 9.9 eV against a measured 8.9 (Afanas'ev and Stesmans, 2000)."], "this_stack": {"electron_barrier_ev": 2.076, "hole_barrier_ev": 2.825, "r2scan_gap_at_one_k_point_ev": 1.342}, "mean_of_all_stacks": {"electron_barrier_ev": 2.033, "hole_barrier_ev": 2.87, "percent_with_a_gap": 100.0}, "partly_crystallised": false, "strongest_bragg_peak_of_the_cations": 0.23, "mean_atom_of_the_channel_faces": {"bonds_to_insulator_anions": 2.562, "bonds_to_insulator_cations": 0.062, "bonds_along_the_face": 0.0, "share_with_under_four_bonds": 0.0}, "largest_force_left_ev_angstrom": 0.098, "quench_ps": 13.8, "structure_from_learned_potential": {"lattice_angstrom": [[12.219, 0.0, 0.0], [0.0, 12.219, 0.0], [0.0, 0.0, 39.502]], "sites_fractional": [["In", 0.9707, 0.9851, 0.3782], ["In", 0.2425, 0.2239, 0.3925], ["In", 0.0312, 0.5159, 0.3892], ["In", 0.2431, 0.7512, 0.3826], ["In", 0.4908, 0.9766, 0.3806], ["In", 0.7097, 0.2157, 0.3825], ["In", 0.5289, 0.5316, 0.3932], ["In", 0.7645, 0.7352, 0.3889], ["As", 0.1372, 0.3721, 0.3512], ["As", 0.3706, 0.1226, 0.3482], ["As", 0.1177, 0.8749, 0.3453], ["As", 0.3788, 0.6197, 0.3509], ["As", 0.6137, 0.3793, 0.3509], ["As", 0.8662, 0.1333, 0.3444], ["As", 0.6287, 0.8548, 0.3475], ["As", 0.8829, 0.6134, 0.3496], ["In", 0.0054, 0.2585, 0.3101], ["In", 0.2489, 0.001, 0.3086], ["In", 0.9938, 0.7446, 0.3084], ["In", 0.2519, 0.4976, 0.3103], ["In", 0.4947, 0.2508, 0.3098], ["In", 0.7431, 0.9928, 0.3094], ["In", 0.4959, 0.7452, 0.3092], ["In", 0.7477, 0.4952, 0.3104], ["As", 0.125, 0.125, 0.2706], ["As", 0.375, 0.375, 0.2706], ["As", 0.125, 0.625, 0.2706], ["As", 0.375, 0.875, 0.2706], ["As", 0.625, 0.125, 0.2706], ["As", 0.875, 0.375, 0.2706], ["As", 0.625, 0.625, 0.2706], ["As", 0.875, 0.875, 0.2706], ["In", 0.0, 0.0, 0.232], ["In", 0.25, 0.25, 0.232], ["In", 0.0, 0.5, 0.232], ["In", 0.25, 0.75, 0.232], ["In", 0.5, 0.0, 0.232], ["In", 0.75, 0.25, 0.232], ["In", 0.5, 0.5, 0.232], ["In", 0.75, 0.75, 0.232], ["As", 0.125, 0.375, 0.1933], ["As", 0.375, 0.125, 0.1933], ["As", 0.125, 0.875, 0.1933], ["As", 0.375, 0.625, 0.1933], ["As", 0.625, 0.375, 0.1933], ["As", 0.875, 0.125, 0.1933], ["As", 0.625, 0.875, 0.1933], ["As", 0.875, 0.625, 0.1933], ["In", 0.0, 0.25, 0.1547], ["In", 0.25, 0.0, 0.1547], ["In", 0.0, 0.75, 0.1547], ["In", 0.25, 0.5, 0.1547], ["In", 0.5, 0.25, 0.1547], ["In", 0.75, 0.0, 0.1547], ["In", 0.5, 0.75, 0.1547], ["In", 0.75, 0.5, 0.1547], ["As", 0.125, 0.125, 0.116], ["As", 0.375, 0.375, 0.116], ["As", 0.125, 0.625, 0.116], ["As", 0.375, 0.875, 0.116], ["As", 0.625, 0.125, 0.116], ["As", 0.875, 0.375, 0.116], ["As", 0.625, 0.625, 0.116], ["As", 0.875, 0.875, 0.116], ["In", 0.995, 0.0055, 0.0767], ["In", 0.24, 0.2604, 0.0774], ["In", 0.9921, 0.507, 0.0768], ["In", 0.244, 0.7559, 0.0787], ["In", 0.5044, 0.9972, 0.0793], ["In", 0.7436, 0.2581, 0.0768], ["In", 0.5027, 0.4998, 0.0767], ["In", 0.7583, 0.7397, 0.0766], ["As", 0.1115, 0.3829, 0.0368], ["As", 0.3786, 0.1307, 0.0453], ["As", 0.1194, 0.8765, 0.0397], ["As", 0.3615, 0.6229, 0.0432], ["As", 0.6461, 0.3989, 0.0357], ["As", 0.87, 0.1352, 0.038], ["As", 0.6282, 0.8709, 0.0408], ["As", 0.885, 0.6292, 0.0325], ["In", 0.9911, 0.2588, 0.9966], ["In", 0.2479, 0.013, 0.0095], ["In", 0.0162, 0.7615, 0.9914], ["In", 0.2265, 0.5236, 0.0011], ["In", 0.4912, 0.2774, 0.0138], ["In", 0.7713, 0.9778, 0.0053], ["In", 0.4831, 0.7546, 0.0087], ["In", 0.7996, 0.4967, 0.9834], ["O", 0.9397, 0.2436, 0.4702], ["Nb", 0.5584, 0.3601, 0.5898], ["O", 0.3488, 0.5766, 0.591], ["O", 0.9076, 0.2064, 0.7297], ["Nb", 0.9213, 0.6999, 0.9164], ["O", 0.9873, 0.9241, 0.7141], ["Nb", 0.3617, 0.5186, 0.5462], ["O", 0.2573, 0.4983, 0.946], ["O", 0.3179, 0.2915, 0.4322], ["O", 0.7689, 0.4251, 0.848], ["O", 0.3772, 0.642, 0.5208], ["O", 0.1398, 0.3546, 0.6131], ["Nb", 0.7182, 0.4739, 0.8948], ["O", 0.1393, 0.8393, 0.873], ["O", 0.9545, 0.3805, 0.8921], ["O", 0.8019, 0.7511, 0.4444], ["O", 0.2492, 0.8048, 0.933], ["O", 0.9472, 0.4605, 0.4321], ["Nb", 0.6136, 0.5443, 0.6924], ["Nb", 0.2253, 0.3256, 0.5743], ["O", 0.2862, 0.0317, 0.9552], ["Nb", 0.9663, 0.2294, 0.6873], ["Hf", 0.9051, 0.9568, 0.9353], ["Nb", 0.5952, 0.0776, 0.4513], ["Nb", 0.0451, 0.1477, 0.45], ["Hf", 0.8841, 0.7439, 0.4943], ["Nb", 0.8555, 0.8796, 0.7329], ["Hf", 0.6418, 0.7252, 0.4629], ["O", 0.784, 0.0188, 0.7436], ["O", 0.121, 0.8984, 0.631], ["O", 0.8752, 0.3482, 0.9663], ["O", 0.5455, 0.22, 0.4485], ["Nb", 0.5349, 0.5907, 0.9357], ["O", 0.0879, 0.6005, 0.6397], ["O", 0.1755, 0.745, 0.5058], ["O", 0.518, 0.8733, 0.9484], ["Nb", 0.8978, 0.7259, 0.8148], ["Nb", 0.3015, 0.9558, 0.4392], ["O", 0.0395, 0.0691, 0.8329], ["O", 0.9696, 0.7677, 0.5385], ["Nb", 0.1593, 0.1511, 0.9407], ["O", 0.844, 0.2703, 0.6626], ["O", 0.6278, 0.2933, 0.6312], ["O", 0.9662, 0.0295, 0.4309], ["O", 0.0063, 0.6589, 0.471], ["O", 0.4998, 0.6248, 0.6689], ["O", 0.8766, 0.1945, 0.8712], ["O", 0.9338, 0.9829, 0.882], ["Nb", 0.3927, 0.5691, 0.6381], ["O", 0.0836, 0.2349, 0.415], ["Nb", 0.1079, 0.6958, 0.8591], ["O", 0.8154, 0.8247, 0.9138], ["Nb", 0.8572, 0.365, 0.4544], ["O", 0.6214, 0.0821, 0.4001], ["Hf", 0.1017, 0.9924, 0.8739], ["O", 0.5472, 0.2174, 0.5708], ["O", 0.061, 0.7312, 0.8144], ["O", 0.4584, 0.4766, 0.4391], ["O", 0.0747, 0.5349, 0.8499], ["O", 0.2136, 0.4482, 0.5467], ["O", 0.6898, 0.5021, 0.9428], ["O", 0.0424, 0.2469, 0.9394], ["O", 0.473, 0.2458, 0.962], ["O", 0.2663, 0.2637, 0.9302], ["O", 0.0588, 0.3549, 0.6844], ["O", 0.7386, 0.321, 0.9099], ["Nb", 0.3736, 0.3524, 0.9506], ["O", 0.3063, 0.7077, 0.642], ["O", 0.7574, 0.3273, 0.7693], ["O", 0.1956, 0.8267, 0.4394], ["Nb", 0.9421, 0.4676, 0.8531], ["O", 0.747, 0.0843, 0.4543], ["Nb", 0.7553, 0.1689, 0.7479], ["O", 0.8462, 0.9266, 0.8229], ["O", 0.1226, 0.7816, 0.6818], ["O", 0.9468, 0.7312, 0.8657], ["O", 0.0739, 0.0264, 0.9257], ["O", 0.9161, 0.9167, 0.986], ["Nb", 0.2317, 0.64, 0.9277], ["O", 0.897, 0.8981, 0.4851], ["O", 0.5731, 0.3951, 0.6969], ["O", 0.1265, 0.6448, 0.4095], ["O", 0.1546, 0.7405, 0.5848], ["O", 0.7655, 0.3115, 0.4228], ["Nb", 0.6522, 0.857, 0.9247], ["O", 0.1888, 0.1972, 0.5542], ["O", 0.2202, 0.1106, 0.8888], ["O", 0.3987, 0.6594, 0.9308], ["Nb", 0.1594, 0.7447, 0.6378], ["O", 0.3809, 0.4434, 0.5004], ["Hf", 0.638, 0.4438, 0.5178], ["O", 0.6848, 0.3984, 0.5672], ["O", 0.7399, 0.4747, 0.6698], ["O", 0.7116, 0.0572, 0.8503], ["O", 0.2592, 0.977, 0.8395], ["O", 0.0232, 0.1013, 0.671], ["O", 0.5109, 0.4787, 0.5544], ["O", 0.4696, 0.7204, 0.4576], ["Nb", 0.1142, 0.8057, 0.5449], ["O", 0.3733, 0.3393, 0.5806], ["O", 0.0715, 0.6422, 0.9095], ["O", 0.2636, 0.5928, 0.4616], ["O", 0.4594, 0.1238, 0.8397], ["O", 0.5987, 0.9463, 0.8082], ["O", 0.8757, 0.7771, 0.7698], ["O", 0.8672, 0.1242, 0.9371], ["O", 0.4692, 0.447, 0.929], ["O", 0.7303, 0.9622, 0.9525], ["O", 0.6399, 0.6425, 0.4156], ["Nb", 0.4872, 0.1611, 0.5291], ["Nb", 0.6991, 0.89, 0.8375], ["O", 0.3654, 0.2061, 0.5012], ["O", 0.8855, 0.6268, 0.9554], ["Nb", 0.8912, 0.0737, 0.8423], ["O", 0.8439, 0.567, 0.8901], ["O", 0.3622, 0.8692, 0.9925], ["O", 0.7806, 0.8153, 0.702], ["O", 0.6407, 0.7082, 0.9249], ["Nb", 0.3455, 0.053, 0.8659], ["O", 0.8875, 0.5804, 0.8153], ["O", 0.3884, 0.0655, 0.5483], ["O", 0.0033, 0.8146, 0.9387], ["O", 0.7425, 0.7458, 0.831], ["O", 0.647, 0.8936, 0.4539], ["Nb", 0.6025, 0.1162, 0.8207], ["O", 0.7321, 0.7078, 0.5048], ["O", 0.5919, 0.5425, 0.8858], ["O", 0.4501, 0.0123, 0.4351], ["O", 0.57, 0.0717, 0.5014], ["O", 0.3005, 0.9675, 0.4858], ["Hf", 0.1338, 0.4535, 0.6518], ["O", 0.1351, 0.127, 0.4866], ["O", 0.2175, 0.9946, 0.6943], ["O", 0.3554, 0.8724, 0.3982], ["O", 0.642, 0.5982, 0.7312], ["O", 0.9442, 0.3571, 0.8199], ["Nb", 0.1488, 0.6919, 0.4587], ["O", 0.3997, 0.9616, 0.8985], ["Nb", 0.3579, 0.8988, 0.9448], ["O", 0.5483, 0.6225, 0.9812], ["Nb", 0.4196, 0.5882, 0.4738], ["Hf", 0.4241, 0.3211, 0.4656], ["O", 0.1509, 0.9542, 0.5434], ["O", 0.1411, 0.1436, 0.9884], ["O", 0.6206, 0.8916, 0.8801], ["Hf", 0.2427, 0.072, 0.5221], ["O", 0.7777, 0.4284, 0.4901], ["O", 0.2106, 0.0621, 0.4225], ["O", 0.5581, 0.3118, 0.5075], ["O", 0.1522, 0.6579, 0.9745], ["Hf", 0.8111, 0.9331, 0.445], ["O", 0.3538, 0.388, 0.9969], ["O", 0.6526, 0.2557, 0.8313], ["O", 0.6926, 0.2115, 0.7074], ["Nb", 0.7941, 0.3099, 0.8135], ["O", 0.576, 0.5675, 0.4895], ["O", 0.835, 0.159, 0.8014], ["O", 0.2909, 0.4798, 0.6601], ["O", 0.6225, 0.1412, 0.774], ["O", 0.8415, 0.8916, 0.396], ["Nb", 0.8778, 0.2646, 0.9192], ["Nb", 0.0981, 0.9465, 0.678], ["O", 0.4998, 0.4646, 0.623], ["O", 0.2457, 0.6428, 0.8797], ["Nb", 0.6933, 0.3263, 0.6716]]}, "structure_after_r2scan": {"lattice_angstrom": [[12.219, 0.0, 0.0], [0.0, 12.219, 0.0], [0.0, 0.0, 39.502]], "sites_fractional": [["In", 0.9782, 0.9852, 0.3777], ["In", 0.248, 0.2227, 0.3923], ["In", 0.0375, 0.514, 0.389], ["In", 0.2472, 0.7482, 0.3822], ["In", 0.4931, 0.9733, 0.3789], ["In", 0.7155, 0.2157, 0.3841], ["In", 0.5364, 0.5323, 0.3928], ["In", 0.7718, 0.7346, 0.3888], ["As", 0.1414, 0.3709, 0.3508], ["As", 0.3725, 0.1209, 0.3475], ["As", 0.1214, 0.8719, 0.345], ["As", 0.3829, 0.6173, 0.3507], ["As", 0.6173, 0.3772, 0.3512], ["As", 0.8704, 0.1335, 0.345], ["As", 0.6334, 0.8521, 0.3471], ["As", 0.887, 0.6096, 0.3496], ["In", 0.0067, 0.2594, 0.3103], ["In", 0.2492, 0.0008, 0.3085], ["In", 0.9939, 0.7442, 0.3087], ["In", 0.253, 0.4985, 0.3102], ["In", 0.496, 0.2514, 0.3101], ["In", 0.7451, 0.9945, 0.3101], ["In", 0.4967, 0.7456, 0.3093], ["In", 0.748, 0.4948, 0.3107], ["As", 0.125, 0.125, 0.2706], ["As", 0.375, 0.375, 0.2706], ["As", 0.125, 0.625, 0.2706], ["As", 0.375, 0.875, 0.2706], ["As", 0.625, 0.125, 0.2706], ["As", 0.875, 0.375, 0.2706], ["As", 0.625, 0.625, 0.2706], ["As", 0.875, 0.875, 0.2706], ["In", 0.0, 0.0, 0.232], ["In", 0.25, 0.25, 0.232], ["In", 0.0, 0.5, 0.232], ["In", 0.25, 0.75, 0.232], ["In", 0.5, 0.0, 0.232], ["In", 0.75, 0.25, 0.232], ["In", 0.5, 0.5, 0.232], ["In", 0.75, 0.75, 0.232], ["As", 0.125, 0.375, 0.1933], ["As", 0.375, 0.125, 0.1933], ["As", 0.125, 0.875, 0.1933], ["As", 0.375, 0.625, 0.1933], ["As", 0.625, 0.375, 0.1933], ["As", 0.875, 0.125, 0.1933], ["As", 0.625, 0.875, 0.1933], ["As", 0.875, 0.625, 0.1933], ["In", 0.0, 0.25, 0.1547], ["In", 0.25, 0.0, 0.1547], ["In", 0.0, 0.75, 0.1547], ["In", 0.25, 0.5, 0.1547], ["In", 0.5, 0.25, 0.1547], ["In", 0.75, 0.0, 0.1547], ["In", 0.5, 0.75, 0.1547], ["In", 0.75, 0.5, 0.1547], ["As", 0.125, 0.125, 0.116], ["As", 0.375, 0.375, 0.116], ["As", 0.125, 0.625, 0.116], ["As", 0.375, 0.875, 0.116], ["As", 0.625, 0.125, 0.116], ["As", 0.875, 0.375, 0.116], ["As", 0.625, 0.625, 0.116], ["As", 0.875, 0.875, 0.116], ["In", 0.9972, 0.0029, 0.076], ["In", 0.246, 0.2543, 0.0771], ["In", 0.9936, 0.5052, 0.0764], ["In", 0.2431, 0.7561, 0.0788], ["In", 0.507, 0.9943, 0.0787], ["In", 0.7458, 0.2568, 0.0763], ["In", 0.5059, 0.496, 0.0769], ["In", 0.757, 0.7415, 0.0762], ["As", 0.1179, 0.3797, 0.0375], ["As", 0.3835, 0.1262, 0.043], ["As", 0.1204, 0.8726, 0.0381], ["As", 0.359, 0.6165, 0.045], ["As", 0.6488, 0.3982, 0.0351], ["As", 0.8721, 0.1319, 0.0368], ["As", 0.6268, 0.8666, 0.0381], ["As", 0.885, 0.6304, 0.0328], ["In", 0.0062, 0.2492, 0.998], ["In", 0.2575, 0.0007, 0.0078], ["In", 0.0149, 0.7583, 0.9897], ["In", 0.2314, 0.5192, 0.0007], ["In", 0.4953, 0.2757, 0.0123], ["In", 0.7718, 0.9762, 0.0032], ["In", 0.4823, 0.7388, 0.0089], ["In", 0.7974, 0.5023, 0.9837], ["O", 0.9482, 0.2383, 0.4695], ["Nb", 0.5765, 0.3579, 0.5882], ["O", 0.3636, 0.5682, 0.5912], ["O", 0.9168, 0.1883, 0.7279], ["Nb", 0.9212, 0.6988, 0.9149], ["O", 0.9977, 0.9071, 0.7136], ["Nb", 0.3739, 0.5155, 0.5457], ["O", 0.2662, 0.5005, 0.9463], ["O", 0.325, 0.293, 0.4313], ["O", 0.7634, 0.4031, 0.8494], ["O", 0.3887, 0.6407, 0.5207], ["O", 0.1607, 0.3475, 0.6137], ["Nb", 0.7178, 0.4725, 0.8946], ["O", 0.1292, 0.8307, 0.8716], ["O", 0.9541, 0.3555, 0.8907], ["O", 0.8086, 0.7523, 0.444], ["O", 0.2356, 0.7999, 0.933], ["O", 0.9619, 0.4573, 0.4328], ["Nb", 0.6335, 0.5345, 0.6905], ["Nb", 0.2415, 0.3204, 0.5738], ["O", 0.2914, 0.0209, 0.9525], ["Nb", 0.9812, 0.2139, 0.6868], ["Hf", 0.9048, 0.9565, 0.9329], ["Nb", 0.6009, 0.0757, 0.4486], ["Nb", 0.0558, 0.1432, 0.4498], ["Hf", 0.8899, 0.75, 0.4946], ["Nb", 0.8635, 0.8615, 0.73], ["Hf", 0.6482, 0.7266, 0.4625], ["O", 0.7888, 0.9979, 0.7393], ["O", 0.1375, 0.8845, 0.6314], ["O", 0.8806, 0.3509, 0.9686], ["O", 0.5509, 0.2187, 0.445], ["Nb", 0.5322, 0.5914, 0.9363], ["O", 0.1062, 0.5832, 0.6402], ["O", 0.1841, 0.7379, 0.5061], ["O", 0.5182, 0.8997, 0.9423], ["Nb", 0.8983, 0.7113, 0.8125], ["Nb", 0.3075, 0.9541, 0.4385], ["O", 0.0352, 0.0495, 0.8296], ["O", 0.9793, 0.7703, 0.5381], ["Nb", 0.1653, 0.1428, 0.94], ["O", 0.8602, 0.2563, 0.6618], ["O", 0.6456, 0.2875, 0.6288], ["O", 0.9759, 0.0255, 0.4306], ["O", 0.0112, 0.6638, 0.4706], ["O", 0.5176, 0.6173, 0.6685], ["O", 0.8506, 0.1803, 0.8572], ["O", 0.9317, 0.9767, 0.8805], ["Nb", 0.4095, 0.5617, 0.6382], ["O", 0.091, 0.2334, 0.4151], ["Nb", 0.1081, 0.6843, 0.8588], ["O", 0.8153, 0.8203, 0.9113], ["Nb", 0.8693, 0.3629, 0.4543], ["O", 0.6223, 0.0802, 0.3968], ["Hf", 0.0994, 0.9865, 0.872], ["O", 0.5642, 0.2176, 0.5673], ["O", 0.0613, 0.7128, 0.8137], ["O", 0.4675, 0.4774, 0.4387], ["O", 0.0735, 0.5213, 0.8511], ["O", 0.227, 0.4442, 0.5466], ["O", 0.6904, 0.5001, 0.9425], ["O", 0.05, 0.2433, 0.9439], ["O", 0.4835, 0.2522, 0.9597], ["O", 0.2715, 0.2582, 0.9303], ["O", 0.0765, 0.3377, 0.6847], ["O", 0.7417, 0.3195, 0.9118], ["Nb", 0.3773, 0.3523, 0.9491], ["O", 0.3216, 0.6981, 0.6424], ["O", 0.7653, 0.2897, 0.7734], ["O", 0.2, 0.8259, 0.4396], ["Nb", 0.9411, 0.4532, 0.8511], ["O", 0.7539, 0.0875, 0.4483], ["Nb", 0.7639, 0.1509, 0.7472], ["O", 0.8465, 0.8885, 0.8226], ["O", 0.1321, 0.7652, 0.6812], ["O", 0.9437, 0.7151, 0.8644], ["O", 0.0726, 0.0248, 0.9242], ["O", 0.9155, 0.912, 0.9838], ["Nb", 0.2285, 0.6411, 0.9278], ["O", 0.8987, 0.9035, 0.4849], ["O", 0.5868, 0.3872, 0.6934], ["O", 0.131, 0.6443, 0.4092], ["O", 0.1636, 0.7288, 0.5848], ["O", 0.7743, 0.3171, 0.4225], ["Nb", 0.6527, 0.8556, 0.9244], ["O", 0.2035, 0.1927, 0.5534], ["O", 0.2233, 0.1012, 0.8875], ["O", 0.4039, 0.6783, 0.9324], ["Nb", 0.1734, 0.7299, 0.6375], ["O", 0.3912, 0.4435, 0.4996], ["Hf", 0.6496, 0.4442, 0.5158], ["O", 0.6999, 0.3995, 0.565], ["O", 0.7609, 0.4616, 0.6696], ["O", 0.707, 0.0208, 0.8459], ["O", 0.2447, 0.9676, 0.8364], ["O", 0.0396, 0.0861, 0.6704], ["O", 0.5234, 0.4753, 0.5529], ["O", 0.4767, 0.722, 0.4573], ["Nb", 0.1254, 0.7989, 0.5453], ["O", 0.3893, 0.3342, 0.5794], ["O", 0.0735, 0.6371, 0.9094], ["O", 0.2737, 0.5947, 0.4602], ["O", 0.4554, 0.0926, 0.8338], ["O", 0.5907, 0.913, 0.805], ["O", 0.8827, 0.7569, 0.7672], ["O", 0.8721, 0.1258, 0.9339], ["O", 0.468, 0.4517, 0.9256], ["O", 0.7344, 0.9648, 0.9497], ["O", 0.6457, 0.6444, 0.4149], ["Nb", 0.4988, 0.1599, 0.5271], ["Nb", 0.6894, 0.8568, 0.835], ["O", 0.3769, 0.2075, 0.5002], ["O", 0.8857, 0.6261, 0.9542], ["Nb", 0.8853, 0.043, 0.8362], ["O", 0.8486, 0.5511, 0.8907], ["O", 0.3696, 0.8553, 0.9892], ["O", 0.7963, 0.7946, 0.6979], ["O", 0.6421, 0.7168, 0.9397], ["Nb", 0.3402, 0.035, 0.862], ["O", 0.8901, 0.5627, 0.8157], ["O", 0.4029, 0.0624, 0.5464], ["O", 0.0034, 0.8124, 0.9364], ["O", 0.7382, 0.7164, 0.8261], ["O", 0.653, 0.8966, 0.452], ["Nb", 0.5983, 0.0828, 0.8151], ["O", 0.7379, 0.7159, 0.5048], ["O", 0.6019, 0.5638, 0.8879], ["O", 0.4557, 0.0106, 0.433], ["O", 0.582, 0.0728, 0.4986], ["O", 0.3118, 0.9638, 0.485], ["Hf", 0.155, 0.4392, 0.6536], ["O", 0.1457, 0.121, 0.4865], ["O", 0.2312, 0.9745, 0.6954], ["O", 0.3584, 0.8692, 0.3977], ["O", 0.6597, 0.5801, 0.7304], ["O", 0.9431, 0.3425, 0.8195], ["Nb", 0.1545, 0.6916, 0.4583], ["O", 0.3843, 0.9323, 0.8926], ["Nb", 0.358, 0.8864, 0.9417], ["O", 0.5354, 0.596, 0.983], ["Nb", 0.4272, 0.5893, 0.4734], ["Hf", 0.4338, 0.3218, 0.4641], ["O", 0.1667, 0.9465, 0.5437], ["O", 0.1514, 0.13, 0.9877], ["O", 0.6173, 0.8489, 0.8778], ["Hf", 0.254, 0.0658, 0.5219], ["O", 0.7917, 0.4296, 0.4897], ["O", 0.2155, 0.0608, 0.4225], ["O", 0.5703, 0.3143, 0.5038], ["O", 0.1482, 0.6509, 0.9744], ["Hf", 0.8177, 0.9349, 0.4434], ["O", 0.3565, 0.3817, 0.9956], ["O", 0.6457, 0.2218, 0.8289], ["O", 0.7051, 0.2049, 0.7065], ["Nb", 0.794, 0.2747, 0.8204], ["O", 0.5869, 0.57, 0.4882], ["O", 0.8341, 0.1173, 0.796], ["O", 0.3131, 0.4665, 0.6604], ["O", 0.6225, 0.1137, 0.7697], ["O", 0.8477, 0.8909, 0.3945], ["Nb", 0.8803, 0.2745, 0.9252], ["Nb", 0.1111, 0.932, 0.6781], ["O", 0.5203, 0.4625, 0.6215], ["O", 0.2473, 0.6395, 0.8795], ["Nb", 0.709, 0.3147, 0.6701]]}, "definitions": "The barrier for holes is the channel's valence edge less the insulator's, and that for electrons is the insulator's conduction edge less the channel's. By our own rule, the glass's valence edge passes over one filled level for every 20 anions, which in oxides usually puts it 0.2 to 0.7 eV under the highest, and with nitrogen can put it further. Its conduction edge passes over up to as many empty levels that are spread over fewer than ten atoms.", "run_times": ["r²SCAN and HSE06 on the channel's crystal in our DFT code (8 atoms): 52 s on 16 vCPUs (AMD EPYC).", "melt, quench and vibrations of the glass with PET-MAD, 6 runs (102 atoms): 2,470 to 2,648 s each on 4 vCPUs (AMD EPYC).", "r²SCAN relaxation of the glass in our DFT code, 6 runs (102 atoms): 309 to 752 s each on 16 vCPUs (AMD EPYC, Intel Xeon).", "levels of the glass in our DFT code, once with HSE06 and twice with dielectric-dependent PBE0, 6 runs (102 atoms): 361 to 757 s each on 16 vCPUs (AMD EPYC, Intel Xeon).", "melt and quench of the insulator on the channel with PET-MAD, 10 runs (253 atoms): 1,070 to 1,550 s each on 16 vCPUs (AMD EPYC).", "r²SCAN relaxation of the stack in our DFT code, 10 runs (253 atoms): 475 to 1,030 s each on 16 vCPUs (AMD EPYC, Intel Xeon)."]}